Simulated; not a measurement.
{"formula": "KBPO4F", "space_group": "Cc", "property": "Seebeck coefficient against doping and temperature", "of": {"carriers": "holes"}, "method": {"name": "Boltzmann equation at a constant relaxation time, on HSE06's bands with spin–orbit coupling, as our own script fitted them to its levels and r²SCAN's", "program": "Our DFT code and BoltzTraP2 26.3.1", "known_error": "In our only tests with gaps over 1 eV in r²SCAN, on three oxides and TiCoSb, whose gaps reach 2.2 eV, it fell short of all 14 measured coefficients, typically by a third. Our checks add no k-points between the lines that a note describes, so a value can occasionally be off by several times what they show, above all where many bands cross near an edge, as in a supercell."}, "notes": ["Each mass is that of one parabolic band with as many holes and the same conductivity or Seebeck coefficient.", "The values without an axis are for grains of all orientations side by side. In so low a symmetry the axes are the conductivity's principal ones, which are found anew at each doping and temperature.", "While one sign of carrier conducts, the coefficient depends on how the relaxation time changes with energy, and not on its length. The second set of values has scattering in proportion to the density of states, which in doped crystals missed measurements by more, nearly always falling short, and sometimes had the wrong sign.", "Doping only moves the Fermi level in the static crystal's bands, which is crude at 10²¹ per cm³. Phonon drag and polarons are left out, and whether the crystal can be so doped or so heated isn't calculated.", "The remaining notes are on the crystal's structure and ground state.", "The gap in r²SCAN is typically 20 to 30% too narrow, by our tests."], "caution": "Some of these results are doubtful; see the notes after them.", "structure": {"cell": {"a": 4.303, "b": 7.906, "c": 12.104, "beta": 90.33}, "sites": [["K", "4a", 0, 0.1511, 0], ["B", "4a", 0.096, 0.1602, 0.6992], ["P", "4a", 0.089, 0.4832, 0.7798], ["O", "4a", 0.2401, 0.3203, 0.7312], ["O", "4a", 0.3383, 0.0315, 0.6915], ["O", "4a", 0.3538, 0.3824, 0.2774], ["O", "4a", 0.4724, 0.0308, 0.3946], ["F", "4a", 0.4706, 0.3261, 0.0907]], "relaxed_in": "r²SCAN", "starting_structure": "a calculated one from the Materials Cloud three-dimensional crystals database, as copied in the data set Massive Atomic Diversity"}, "values": {"net_doping_per_cm3": [1e+18, 1e+19, 1e+20, 1e+21], "seebeck_coefficient_microvolt_per_K": {"300 K": [825, 627, 428, 228], "600 K": [865, 666, 468, 268], "900 K": [896, 698, 499, 301]}, "seebeck_coefficient_with_scattering_by_density_of_states_microvolt_per_K": {"300 K": [814, 615, 417, 220], "600 K": [886, 688, 489, 292], "900 K": [929, 730, 532, 335]}, "seebeck_coefficient_by_axis_microvolt_per_K": {"best conducting": {"300 K": [814, 615, 417, 217], "600 K": [862, 663, 465, 266], "900 K": [903, 705, 506, 309]}, "second": {"300 K": [820, 622, 423, 223], "600 K": [864, 666, 467, 268], "900 K": [895, 696, 498, 299]}, "third": {"300 K": [872, 673, 474, 271], "600 K": [874, 676, 477, 275], "900 K": [881, 682, 484, 283]}}, "conductivity_over_relaxation_time_1e18_per_ohm_m_s": {"300 K": [0.00084, 0.0084, 0.083, 0.78], "600 K": [0.00049, 0.0049, 0.048, 0.46], "900 K": [0.00037, 0.0037, 0.037, 0.36]}, "conductivity_over_relaxation_time_by_axis_1e18_per_ohm_m_s": {"best conducting": {"300 K": [0.0014, 0.014, 0.14, 1.3], "600 K": [0.00075, 0.0075, 0.074, 0.71], "900 K": [0.00058, 0.0057, 0.057, 0.56]}, "second": {"300 K": [0.00071, 0.0071, 0.071, 0.66], "600 K": [0.0004, 0.004, 0.04, 0.38], "900 K": [0.00031, 0.0031, 0.031, 0.3]}, "third": {"300 K": [0.00042, 0.0042, 0.042, 0.42], "600 K": [0.0003, 0.003, 0.03, 0.29], "900 K": [0.00023, 0.0023, 0.023, 0.22]}}, "fermi_level_below_the_valence_band_top_eV": {"300 K": [-0.21, -0.15, -0.09, -0.03], "600 K": [-0.46, -0.34, -0.22, -0.1], "900 K": [-0.71, -0.53, -0.36, -0.17]}, "conductivity_mass_in_electron_masses": {"300 K": [34, 34, 34, 36], "600 K": [58, 58, 58, 61], "900 K": [76, 76, 76, 79]}, "seebeck_mass_in_electron_masses": {"300 K": [13, 13, 13, 12], "600 K": [8.9, 8.9, 8.8, 8.5], "900 K": [7.5, 7.5, 7.5, 7.4]}, "highest_power_factor_over_relaxation_time_1e10_W_per_m_K2_s": {"300 K": 4.1, "600 K": 3.3, "900 K": 3.2}, "doping_at_that_power_factor_per_cm3": {"300 K": 1e+21, "600 K": 1e+21, "900 K": 1e+21}, "seebeck_coefficient_at_that_power_factor_microvolt_per_K": {"300 K": 228, "600 K": 268, "900 K": 301}, "gap_of_these_bands_eV": 8.23}, "ground_state": {"method": "r²SCAN", "program": "our DFT code", "energy_above_hull_meV_per_atom": 0, "magnetic_order": "none"}, "notes_on_the_results": {"notes": ["The holes are so heavy that they may hop rather than move in bands, which the calculation assumes.", "The bands are r²SCAN's, corrected by a fit to HSE06's own levels at 42 k-points. Near the edges the fit misses a point that is left out of it by about 1 meV, on average.", "The bands have a gap of 8.23 eV, against a gap of 7.08 eV in r²SCAN with spin–orbit coupling.", "The sums count the calculated bands' states within 1.2 eV of the band edges, with BoltzTraP2's limit on the Fermi function's argument (fd._FD_XMAX) set to 60. For the second set, our script finds the mean squared velocity at each energy in bins of 0.005 meV, on up to eight randomly shifted k-meshes.", "BoltzTraP2 interpolated the bands from 471 k-points that symmetry leaves distinct, and misses further points near the edges by about 1 meV. The crystal's lattice planes lie up to 12.1 Å apart, so each k-point near a band edge was put on a line of 12 across the zone, at right angles to those planes. As a check, the sums were repeated with lines of half as many, and with a Fourier series that is smoother from one line to the next, each time with other random shifts. That changes the given tables of Seebeck coefficients and conductivities by 5% or less, with a coefficient's size taken as at least 86 μV/K and at most 500.", "The highest power factor is sought among the dopings of 10¹⁷ to 10²¹ per cm³ that give the coefficient the carriers' own sign, and leave the Fermi level within 0.5 eV of the gap. At 300, 600 and 900 K it is still rising at one of those limits.", "The remaining notes are on the crystal's structure and ground state.", "An estimate puts this formula's other structure higher. It rests on a stored DFT result in VASP's r²SCAN, shifted by a fit to the scale of our DFT code's r²SCAN. Only the shift depends on a structure that a learned potential relaxed."]}, "run_times": {"this_property": ["Our DFT code, r²SCAN+SOC single point with band energies, 5 runs (16 atoms, 48 k-points): from 9 s (bands at 12 k-points) to 25 s (bands at 72 k-points) on 16 vCPUs (AMD EPYC), summing to 79 s.", "Gaussian-process model of a hybrid's correction to the bands, 3 runs: 2 to 3 s each on 4 vCPUs (AMD EPYC), summing to 8 s.", "Our DFT code, HSE06+SOC single point with band energies, 2 runs (16 atoms, 30 k-points, light settings): 84 s (bands at 12 k-points) and 4.7 min (bands at 18 k-points) on 16 vCPUs.", "Our DFT code, r²SCAN+SOC single point with band energies, 3 runs (16 atoms, 48 k-points): from 53 s (bands at 114 k-points) to 1.8 min (bands at 115 k-points) on 16 vCPUs (Intel Xeon), summing to 4.5 min.", "BoltzTraP2, band interpolation and Boltzmann transport, 3 runs (16 atoms, 16 bands): from 26 s (300 irreducible k-points) to 35 s (471 irreducible k-points) on 4 vCPUs (AMD EPYC), summing to 93 s.", "Together these used 3.3 vCPU-hours."]}}